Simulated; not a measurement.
{"formula": "Sr2InIrO6", "space_group": "P2_1/c", "property": "surface energy and band edges", "of": {"face": "(0 1 1)", "terminations": ["O, with Sr at 0.16 Å beneath it as cut", "2 In, with O at 0.84 Å beneath it as cut"]}, "method": {"name": "r²SCAN on a slab, with HSE06 for the band edges that are marked so", "program": "dft", "known_error": "Magnets with a gap are untested, and on ten faces of other crystals ionisation energies were on average 0.8 eV too low in r²SCAN and 0.4 eV off in HSE06, and up to 1.7 and 1.1 too low."}, "notes": ["The slab was started in the crystal's magnetic order, and no other was tried at the face.", "The band edges given are the crystal's own.", "The surface stress is rough: in our test on one face of a metal, it went from 0.8 to 1.9 N/m with the mesh and the thickness.", "The moments are sizes, for each element's outermost atoms, however deep those lie. Each is within a sphere whose radius is about 0.4 of its atom's shortest bond, so a change in that bond at the face changes the value by that alone.", "The slab's two sides differ, so its energy and stress are their means, and any pair of numbers is in the order of the terminations.", "The slab's atoms weren't shaken in DFT, so any distortion that orders the orbitals at the face may have been missed. In our tests with a U on six faces whose ions have a choice of orbitals, shaking lowered two surface energies, by 12 and 23%.", "The slab is bare and stoichiometric. A learned potential (PET-OMat) chose its cut and starting positions, from which r²SCAN relaxed it, with its middle held. A reconstruction may have been missed.", "The values leave out spin–orbit coupling.", "The remaining notes are on the crystal's structure and ground state.", "The magnetic orders were compared without spin–orbit coupling, which is strong on Ir, and can change which is lowest.", "r²SCAN can choose the wrong magnetic order, or give one to a crystal that really has none."], "caution": "Some of these results are doubtful; see the notes after them.", "structure": {"cell": {"a": 5.687, "b": 5.718, "c": 9.832, "beta": 124.75}, "sites": [["Sr", "4e", 0.2568, 0.033, 0.751], ["In", "2a", 0, 0, 0], ["Ir", "2d", 0.5, 0, 0.5], ["O", "4e", 0.1863, 0.0202, 0.2589], ["O", "4e", 0.2673, 0.702, 0.0343], ["O", "4e", 0.3369, 0.2233, 0.0429]], "relaxed_in": "r²SCAN", "starting_structure": "a calculated one from the Alexandria database", "slab": {"atoms": 200, "thickness_A": 23.3, "surface_cell": {"a": 11.37, "b": 11.37, "gamma": 119.5}}}, "values": {"mean_surface_energy_J_per_m2": 1.23, "ionisation_energy_eV": [4.56, 4.84], "electron_affinity_eV": [4.31, 4.59], "ionisation_energy_hse06_eV": [5.39, 5.4], "electron_affinity_hse06_eV": [3.93, 3.94], "work_function_eV": [4.43, 4.71], "mean_tensile_surface_stress_averaged_over_directions_N_per_m": 0.6, "outer_atoms_move_out_from_slab_middle_A": [{"O": -0.29}, {"In": 0.17}], "moment_within_spheres_of_topmost_atoms_μB": [{"Ir": 1.03}, {"Ir": 0.88}], "their_moment_within_spheres_in_the_crystal_μB": [{"Ir": 0.82}, {"Ir": 0.82}]}, "ground_state": {"method": "r²SCAN", "program": "dft", "energy_above_hull_meV_per_atom": 4, "magnetic_order": "antiferromagnetic"}, "notes_on_the_results": {"notes": ["The slab has next to no gap. That may be because its faces have states of their own or charge passes between them, but also because its d or f electrons have filled other orbitals than in the crystal, so all its values are doubtful.", "HSE06 was run on a mesh that is coarse for a slab with no gap, so its band edges are less sure.", "The surface stress isn't converged with thickness: a thinner slab gives 1.0 N/m.", "The cut breaks 14.2 Sr–O (2.50 to 2.85 Å) and 10.7 In–O (2.13 to 2.18 Å) bonds per nm², besides 3.6 Sr–O (3.19 Å) contacts, for the two new faces together.", "Another cut of this face gives 1.16 J/m².", "The remaining notes are on the crystal's structure and ground state.", "The ground state's band edges weren't searched for again with spin–orbit coupling, so its gap with that may be too wide.", "Without a U, the gap in r²SCAN of a compound with moments on an open d shell can be several times too narrow.", "By the formula's charges, its Ir has four 5d electrons, and in an octahedron spin–orbit coupling usually leaves such an ion with no moment (J = 0). So the real crystal may well have no moments on Ir, and no order of them. In our tests K₂OsBr₆ and Ba₂YIrO₆ kept their moments even with the coupling, though both are really non-magnetic (Warzanowski et al., doi:10.1103/PhysRevB.108.125120, 2023; and Hammerath et al., arXiv:1707.06027, 2017)."]}, "run_times": {"this_property": ["The learned potential PET-OMat, first guess at the structure, which DFT may not use (40 atoms): 11 s on 4 vCPUs (AMD EPYC).", "The learned potential PET-OMat, screening and relaxations of candidate slabs, 4 runs: from 2.9 min (at most 96 atoms, 1 face) to 17 min (at most 200 atoms, 8 faces) on 16 vCPUs (AMD EPYC), summing to 30 min.", "r²SCAN single point, 19 runs (spin-polarised): from 28 s (40 atoms, 72 k-points) to 19 min (200 atoms, 9 k-points, cell with vacuum) on 16 vCPUs, summing to 87 min.", "r²SCAN single point, 3 runs (200 atoms, 25 k-points, spin-polarised, cell with vacuum): 23 to 34 min each on 32 vCPUs (Intel Xeon), summing to 83 min.", "r²SCAN relaxation in a fixed cell, 10 runs (spin-polarised, cell with vacuum): from 3.5 min (120 atoms, 4 k-points, 7 steps) to 11 min (120 atoms, 16 k-points, 5 steps) on 16 vCPUs, summing to 66 min.", "r²SCAN relaxation in a fixed cell, 2 runs (200 atoms, 16 k-points, spin-polarised, cell with vacuum, 7 steps): 17 to 41 min each on 32 vCPUs.", "r²SCAN single point with band energies, 2 runs (200 atoms, 25 k-points, bands at 14 k-points, spin-polarised, cell with vacuum): 23 to 24 min each on 32 vCPUs (AMD EPYC).", "r²SCAN single point with band energies, 5 runs (spin-polarised): from 15 s (40 atoms, 16 k-points, bands at 1 k-point) to 12 min (120 atoms, 16 k-points, bands at 20 k-points, cell with vacuum) on 16 vCPUs, summing to 33 min.", "HSE06 single point with band energies (40 atoms, 16 k-points, bands at 1 k-point, spin-polarised): 73 s on 32 vCPUs (AMD EPYC).", "HSE06 single point (120 atoms, 4 k-points, spin-polarised, cell with vacuum): 21 min on 32 vCPUs (Intel Xeon).", "HSE06 single point, 4 runs (4 k-points, spin-polarised, cell with vacuum): from 5.7 min (80 atoms) to 16 min (120 atoms) on 16 vCPUs, summing to 37 min.", "Together these used 179 vCPU-hours.", "These runs were for 5 cuts of its faces together."]}}